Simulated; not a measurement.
{"material": "amorphous SiO₂/largely crystalline HfO₂ with an oxide layer of 50% In and 50% Zr", "family": "dipole layers between amorphous silica and largely crystalline hafnia", "design": {"dopant": "Zr", "codopant": "In", "share": 50}, "added_cations_1e14_per_cm2": {"In": 3.63, "Zr": 3.63}, "method": "Learned potentials made this structure. NEP89 quenched the two films, and PET-MAD relaxed them, and then, with every mass set to 25 u, melted the middle of the stack at 5000 K, held it at 3200 K for 4.5 ps, cooled it to 1400 K in 9 ps and then to 100 K, and relaxed it. r²SCAN at 500 eV (PAW, Γ point, dipole correction) then relaxed it for up to 12 steps, towards 0.12 eV/Å. Atoms tagged 0 stayed where the potentials put them, and those tagged 2 moved as one body. The undoped stacks' and crystalline oxides' values were calculated beforehand in the DFT code, with the same PAW files. A threshold shift is the vacuum step of a blank, which is the same stack with a layer of HfO₂, less this stack's.", "check_against_measurements": "This method missed its check: for six elements, differences between mean shifts were 0.32 V off, where 0.25 was allowed and predicting no change gives 0.44. That supports a large change's direction, and not its size. The other quantities are unchecked. No measured shift was compared for In. No measured shift was compared for Zr.", "limits": "There is no silicon channel, gate metal or fixed charge, and the layer was put at the interface by hand. The potentials have no explicit long-range electrostatics. PET-MAD's energies favour large dipoles more than r²SCAN's do, so it probably exaggerates differences between layers. The slab's free faces can set its gap. The melt's height is fixed by an assumed volume for each oxide, which the added thickness mostly repeats.", "note": "This is one small glass. Its step scatters from glass to glass by 0.6 to 1.2 V, depending on the layer, so only the mean of many is a prediction. A state's shares are as the DFT code divides it among the atoms, and another division would give other shares.", "zero_of_the_shifts": "The blank only adds HfO₂ to HfO₂, which should shift nothing, yet its vacuum step lies 0.26 ± 0.05 V from that of the stack with no layer, for an unknown cause. So the zero of these shifts is unsure by about that much, and those from the blank were mostly more negative than the measured ones. This layer's mean shift is negative from the blank and positive from the stack with no layer, so the calculation doesn't show which way it moves a threshold.", "threshold_shift_of_all_cells_V": {"mean": -0.121, "standard_error": 0.066, "cells": 128, "mean_from_the_stack_with_no_layer": 0.144}, "r2SCAN": {"vacuum_step_hafnia_less_silica_eV": -2.063, "slab_gap_eV": 3.315, "highest_filled_state_shares": {"O": 0.95, "Si": 0.05, "Hf": 0.0, "In": 0.0, "Zr": 0.0}, "lowest_empty_state_shares": {"O": 0.54, "Si": 0.03, "Hf": 0.11, "In": 0.27, "Zr": 0.05}, "threshold_shift_V": 1.009, "largest_force_left_eV_per_angstrom": 0.094, "dopants": {"In": {"effective_coordination_number": 4.77, "oxygen_bond_angstrom": 2.12, "share_of_its_oxygens_on_Si": 0.44, "share_of_its_oxygens_on_Hf": 0.5}, "Zr": {"effective_coordination_number": 4.53, "oxygen_bond_angstrom": 2.065, "share_of_its_oxygens_on_Si": 0.39, "share_of_its_oxygens_on_Hf": 0.5}}, "Si_O_Si_bridges": 42, "oxygens_on_one_Si": 13, "O_O_bonds": 0}, "structure_from_the_learned_potentials": {"cell_angstrom": [10.5, 10.5, 29.0], "elements": "O Si O O O Si Si Si Si O O Si O O Si O O Si O O O Si O O O O O Si Si Si O O O O O Si O Si O Si O O O Si Si O O O Si Si O O Si O Si O O O O O O Si O O Si O O O O O O Si Hf O O Hf O Hf O Hf O O Hf O Hf O O O O O Hf Hf Hf O O Hf O O O Hf O Hf O Hf O O O O Hf Hf Hf Hf O Hf O O O Hf O O O O O Hf O Hf O O O O Hf O O O O Hf O O O O O Hf O O O In O Zr O O In Zr In O O O O O O In O Zr Zr O O O", "tags": "0001011010000111101011011110001101000101110000011001111010000110010101112222112111222211111122212211222211112211122221122121221111122111212222111111111111111111111111", "positions_angstrom": [[9.705, 2.914, 5.179], [5.353, 4.503, 6.59], [2.316, 9.972, 5.704], [5.983, 3.666, 10.508], [0.91, 6.389, 7.519], [9.871, 7.531, 13.803], [5.768, 9.074, 10.889], [0.956, 6.766, 5.92], [0.224, 8.081, 10.769], [6.154, 0.969, 7.785], [7.594, 1.298, 5.617], [10.492, 2.656, 8.329], [0.578, 3.699, 7.234], [7.004, 8.459, 10.099], [4.802, 2.595, 10.839], [1.394, 7.202, 9.897], [0.035, 9.69, 10.178], [9.18, 1.547, 5.956], [5.541, 10.378, 10.027], [6.654, 5.392, 6.21], [1.07, 4.337, 11.599], [2.833, 9.373, 11.26], [1.204, 1.643, 8.707], [2.506, 10.199, 9.912], [0.593, 8.243, 14.653], [6.59, 10.44, 14.85], [9.345, 3.429, 12.515], [7.882, 5.614, 7.216], [3.874, 9.891, 6.24], [2.011, 6.292, 8.705], [1.658, 5.123, 14.853], [6.764, 6.079, 10.062], [5.508, 2.968, 6.073], [3.241, 5.671, 12.018], [10.183, 0.298, 5.606], [0.75, 9.684, 6.169], [4.953, 0.424, 5.538], [7.859, 7.224, 9.523], [9.308, 1.839, 7.554], [2.542, 4.664, 10.977], [3.024, 0.16, 12.403], [3.388, 3.292, 11.276], [0.666, 5.363, 5.097], [6.073, 1.426, 6.22], [3.725, 6.947, 6.403], [9.153, 5.271, 6.371], [5.13, 4.514, 8.211], [2.405, 4.882, 9.389], [10.493, 3.137, 11.418], [10.303, 4.247, 5.912], [4.221, 5.457, 5.945], [10.018, 3.121, 9.849], [1.076, 10.497, 9.175], [6.959, 4.461, 14.435], [6.34, 4.687, 9.336], [3.804, 10.355, 7.804], [0.792, 1.752, 11.924], [2.442, 7.147, 5.467], [4.506, 8.368, 6.165], [0.769, 9.697, 7.802], [0.193, 8.203, 5.703], [5.959, 5.245, 15.408], [9.386, 7.347, 9.951], [7.91, 7.113, 7.866], [4.909, 0.551, 8.754], [1.591, 8.601, 11.853], [7.689, 4.542, 8.437], [4.35, 1.907, 9.444], [3.37, 6.848, 7.999], [6.28, 9.468, 12.378], [9.972, 7.634, 12.22], [1.879, 1.242, 13.023], [0.816, 6.592, 23.464], [0.807, 2.59, 21.896], [0.815, 5.115, 22.08], [4.314, 1.338, 23.477], [0.671, 8.222, 18.308], [5.877, 0.305, 16.664], [2.565, 5.441, 23.897], [2.979, 1.318, 16.848], [2.437, 6.942, 19.619], [9.225, 1.838, 14.975], [6.063, 4.001, 22.37], [6.066, 0.19, 23.903], [0.812, 1.335, 23.476], [7.812, 10.368, 22.082], [6.345, 5.058, 17.002], [2.605, 4.308, 20.345], [4.969, 7.207, 18.711], [9.806, 5.446, 20.112], [2.704, 8.56, 18.31], [4.107, 5.692, 19.859], [7.814, 6.591, 23.467], [4.31, 7.839, 21.889], [0.814, 10.37, 22.075], [5.88, 3.453, 18.253], [2.562, 2.632, 23.851], [7.809, 2.591, 21.891], [4.23, 8.539, 11.11], [9.065, 2.003, 17.195], [6.066, 7.881, 23.844], [7.813, 1.34, 23.475], [4.315, 10.366, 22.088], [2.564, 3.999, 22.375], [9.71, 10.486, 16.7], [5.365, 1.852, 12.135], [0.929, 5.243, 17.933], [7.046, 9.153, 17.364], [6.063, 9.253, 22.372], [9.563, 9.256, 22.361], [4.217, 0.449, 19.919], [1.736, 3.401, 18.796], [8.693, 0.661, 18.946], [4.314, 6.586, 23.472], [2.557, 7.884, 23.842], [9.556, 2.635, 23.853], [7.809, 7.841, 21.882], [0.416, 7.094, 20.002], [1.145, 0.274, 14.154], [9.565, 5.446, 23.894], [4.313, 5.115, 22.081], [10.356, 2.871, 18.61], [9.564, 7.886, 23.832], [6.568, 7.218, 17.56], [4.31, 2.587, 21.891], [2.562, 9.252, 22.367], [5.746, 4.507, 20.035], [9.415, 6.043, 14.251], [2.07, 9.938, 16.809], [7.907, 3.453, 18.705], [9.311, 4.868, 18.277], [9.565, 0.191, 23.892], [6.064, 5.44, 23.895], [9.624, 8.709, 20.272], [4.032, 0.312, 15.378], [7.404, 1.103, 20.278], [2.559, 0.189, 23.895], [2.791, 1.641, 18.934], [7.813, 5.118, 22.079], [0.816, 7.84, 21.878], [6.061, 2.632, 23.846], [9.562, 4.003, 22.376], [7.124, 1.793, 17.001], [6.101, 10.051, 20.334], [5.739, 1.877, 19.56], [3.083, 4.357, 13.584], [6.301, 6.892, 15.481], [8.934, 4.116, 14.358], [9.245, 3.96, 16.392], [2.067, 3.07, 16.79], [6.479, 8.452, 14.145], [2.463, 5.376, 16.532], [9.211, 9.16, 18.294], [8.659, 8.646, 14.24], [2.701, 2.341, 13.854], [3.826, 4.62, 18.13], [4.773, 2.133, 17.05], [2.797, 9.537, 20.164], [4.354, 10.115, 18.054], [4.969, 0.413, 13.444], [8.433, 6.766, 18.057], [9.724, 10.429, 14.769], [2.556, 8.929, 15.04], [2.902, 7.435, 16.522], [4.39, 4.954, 15.177], [4.265, 8.575, 14.16]]}, "structure_after_r2SCAN": {"cell_angstrom": [10.5, 10.5, 29.0], "elements": "O Si O O O Si Si Si Si O O Si O O Si O O Si O O O Si O O O O O Si Si Si O O O O O Si O Si O Si O O O Si Si O O O Si Si O O Si O Si O O O O O O Si O O Si O O O O O O Si Hf O O Hf O Hf O Hf O O Hf O Hf O O O O O Hf Hf Hf O O Hf O O O Hf O Hf O Hf O O O O Hf Hf Hf Hf O Hf O O O Hf O O O O O Hf O Hf O O O O Hf O O O O Hf O O O O O Hf O O O In O Zr O O In Zr In O O O O O O In O Zr Zr O O O", "tags": "0001011010000111101011011110001101000101110000011001111010000110010101112222112111222211111122212211222211112211122221122121221111122111212222111111111111111111111111", "positions_angstrom": [[9.705, 2.914, 5.179], [5.353, 4.503, 6.59], [2.316, 9.972, 5.704], [5.966, 3.696, 10.514], [0.91, 6.389, 7.519], [9.742, 7.457, 13.76], [5.728, 9.056, 10.846], [0.956, 6.766, 5.92], [0.217, 8.072, 10.764], [6.154, 0.969, 7.785], [7.594, 1.298, 5.617], [10.492, 2.656, 8.329], [0.578, 3.699, 7.234], [6.963, 8.468, 10.042], [4.795, 2.614, 10.826], [1.393, 7.206, 9.899], [0.033, 9.694, 10.192], [9.18, 1.547, 5.956], [5.509, 10.399, 10.05], [6.654, 5.392, 6.21], [1.062, 4.314, 11.611], [2.815, 9.359, 11.245], [1.204, 1.643, 8.707], [2.491, 10.195, 9.907], [0.399, 8.251, 14.628], [6.436, 10.329, 14.824], [9.31, 3.387, 12.475], [7.882, 5.614, 7.216], [3.874, 9.891, 6.24], [2.011, 6.292, 8.705], [1.52, 5.169, 14.75], [6.776, 6.085, 10.064], [5.508, 2.968, 6.073], [3.208, 5.668, 12.0], [10.183, 0.298, 5.606], [0.75, 9.684, 6.169], [4.953, 0.424, 5.538], [7.852, 7.239, 9.508], [9.308, 1.839, 7.554], [2.524, 4.655, 10.962], [3.012, 0.158, 12.379], [3.366, 3.279, 11.278], [0.666, 5.363, 5.097], [6.073, 1.426, 6.22], [3.725, 6.947, 6.403], [9.153, 5.271, 6.371], [5.13, 4.514, 8.211], [2.38, 4.871, 9.378], [10.483, 3.119, 11.406], [10.303, 4.247, 5.912], [4.221, 5.457, 5.945], [10.011, 3.123, 9.84], [1.065, 10.498, 9.171], [6.804, 4.365, 14.341], [6.338, 4.698, 9.332], [3.804, 10.355, 7.804], [0.792, 1.738, 11.895], [2.442, 7.147, 5.467], [4.506, 8.368, 6.165], [0.769, 9.697, 7.802], [0.193, 8.203, 5.703], [5.827, 5.161, 15.329], [9.373, 7.38, 9.935], [7.91, 7.113, 7.866], [4.909, 0.551, 8.754], [1.582, 8.601, 11.88], [7.689, 4.542, 8.437], [4.35, 1.915, 9.436], [3.37, 6.848, 7.999], [6.203, 9.437, 12.345], [9.984, 7.545, 12.196], [1.837, 1.2, 13.012], [0.566, 6.607, 23.314], [0.558, 2.604, 21.746], [0.566, 5.13, 21.93], [4.064, 1.353, 23.327], [0.394, 8.156, 18.174], [5.656, 0.202, 16.606], [2.315, 5.456, 23.746], [2.74, 1.357, 16.551], [2.221, 6.922, 19.474], [9.139, 1.72, 14.893], [5.813, 4.016, 22.22], [5.816, 0.204, 23.753], [0.562, 1.35, 23.326], [7.562, 10.383, 21.932], [6.242, 4.944, 16.913], [2.348, 4.277, 20.197], [4.919, 7.054, 18.679], [9.562, 5.299, 20.048], [2.362, 8.598, 18.165], [3.891, 5.665, 19.746], [7.564, 6.606, 23.317], [4.06, 7.853, 21.739], [0.564, 10.385, 21.925], [5.584, 3.402, 18.136], [2.312, 2.646, 23.701], [7.559, 2.606, 21.741], [4.192, 8.506, 11.044], [8.85, 1.865, 17.065], [5.816, 7.896, 23.694], [7.563, 1.354, 23.325], [4.065, 10.381, 21.938], [2.314, 4.014, 22.225], [9.486, 10.363, 16.609], [5.364, 1.886, 12.13], [0.679, 5.194, 17.865], [6.853, 9.045, 17.293], [5.814, 9.268, 22.222], [9.313, 9.27, 22.211], [3.987, 0.376, 19.745], [1.514, 3.318, 18.664], [8.484, 0.59, 18.859], [4.064, 6.6, 23.322], [2.308, 7.899, 23.692], [9.306, 2.65, 23.703], [7.56, 7.856, 21.732], [0.186, 6.988, 19.865], [1.088, 0.218, 14.103], [9.315, 5.461, 23.744], [4.063, 5.13, 21.931], [10.143, 2.764, 18.467], [9.314, 7.901, 23.682], [6.442, 7.095, 17.487], [4.06, 2.602, 21.741], [2.312, 9.267, 22.217], [5.496, 4.413, 19.953], [9.265, 5.98, 14.222], [1.852, 9.96, 16.671], [7.643, 3.268, 18.726], [9.04, 4.694, 18.235], [9.315, 0.206, 23.742], [5.814, 5.454, 23.745], [9.398, 8.603, 20.15], [3.869, 0.176, 15.251], [7.168, 1.179, 20.105], [2.309, 0.204, 23.745], [2.575, 1.577, 18.674], [7.563, 5.133, 21.929], [0.566, 7.855, 21.728], [5.811, 2.647, 23.696], [9.312, 4.018, 22.226], [6.911, 1.688, 16.901], [5.874, 10.074, 20.204], [5.44, 1.817, 19.374], [2.974, 4.332, 13.554], [6.177, 6.795, 15.405], [8.786, 4.037, 14.293], [8.985, 3.85, 16.324], [1.853, 3.131, 16.642], [6.32, 8.351, 14.071], [2.236, 5.371, 16.476], [8.941, 9.089, 18.21], [8.502, 8.566, 14.12], [2.617, 2.294, 13.916], [3.652, 4.576, 18.016], [4.543, 2.075, 16.863], [2.492, 9.548, 20.029], [4.155, 9.979, 17.944], [4.951, 0.429, 13.392], [8.278, 6.629, 18.012], [9.631, 10.288, 14.686], [2.451, 8.882, 14.904], [2.712, 7.434, 16.458], [4.25, 4.892, 15.149], [4.14, 8.407, 14.086]]}, "run_times": ["melt and quench of 2 cells with the learned potential PET-MAD, 64 runs (166 atoms): 2,356 to 4,833 s each on 4 vCPUs (AMD EPYC, Intel Xeon).", "r²SCAN relaxation, 128 runs (166 atoms): 92 to 1,070 s each on 16 vCPUs (AMD EPYC, Intel Xeon).", "HSE06 single point, 4 runs (166 atoms): 469 to 972 s each on 16 vCPUs (AMD EPYC, Intel Xeon)."]}